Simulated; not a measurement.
{"formula": "C28H40O2", "space_group": "P-1", "property": "effective masses", "method": {"name": "r²SCAN+rVV10 without spin–orbit coupling or phonons, as the bare bands' conductivity masses, averaged over each edge's carriers at 300 K", "program": "The DFT code and BoltzTraP2 26.3.1"}, "notes": ["A carrier's mass is the harmonic mean over directions.", "The distance to the next band is the least at one k-point, among the states within 0.1 eV of the edge.", "A density-of-states mass gives the effective density of states at 300 K, and can lie under the conductivity mass where a band isn't parabolic.", "Values are capped at 50 mₑ. A heavier mass is only rough, and the interpolation's noise can make it far too light.", "Coordinates of k are in the reciprocal axes of the conventional cell."], "caution": "Some of these results are doubtful; see the notes after them.", "structure": {"cell": {"a": 5.952, "b": 10.063, "c": 10.193, "alpha": 81.27, "beta": 76.71, "gamma": 79.46}, "sites": [["C", "2i", -0.0076, 0.2856, 0.3052], ["C", "2i", 0.0074, 0.3807, 0.4053], ["C", "2i", 0.0575, 0.2002, 0.7821], ["C", "2i", 0.0621, 0.139, 0.3676], ["C", "2i", 0.149, 0.3159, 0.1668], ["C", "2i", 0.1552, 0.233, 0.0574], ["C", "2i", 0.2632, 0.6934, 0.7102], ["C", "2i", 0.2808, 0.4172, 0.14], ["C", "2i", 0.3067, 0.1844, 0.8077], ["C", "2i", 0.3056, 0.265, 0.9229], ["C", "2i", 0.3979, 0.0328, 0.8426], ["C", "2i", 0.4372, 0.3655, 0.9065], ["C", "2i", 0.4321, 0.4473, 0.0113], ["C", "2i", 0.4642, 0.2345, 0.6751], ["H", "2i", 0.0124, 0.6922, 0.2389], ["H", "2i", 0.0551, 0.879, 0.534], ["H", "2i", 0.048, 0.5128, 0.6295], ["H", "2i", 0.0596, 0.8454, 0.1315], ["H", "2i", 0.0637, 0.15, 0.6931], ["H", "2i", 0.0497, 0.065, 0.303], ["H", "2i", 0.1088, 0.6445, 0.4978], ["H", "2i", 0.1838, 0.37, 0.4241], ["H", "2i", 0.2407, 0.1235, 0.3842], ["H", "2i", 0.2881, 0.7587, 0.7798], ["H", "2i", 0.2884, -0.0113, 0.9332], ["H", "2i", 0.2744, 0.4772, 0.2203], ["H", "2i", 0.3165, 0.5875, 0.7481], ["H", "2i", 0.3758, 0.7156, 0.6111], ["H", "2i", 0.3957, -0.0222, 0.7584], ["H", "2i", 0.4086, 0.3415, 0.6408], ["H", "2i", 0.3533, 0.7786, 0.3159], ["H", "2i", 0.4561, 0.1741, 0.5964], ["H", "2i", 0.4224, 0.9804, 0.1437], ["H", "2i", 0.4495, 0.6143, 0.1909], ["O", "2i", 0.039, 0.1395, 0.0781]], "relaxed_in": "r²SCAN+rVV10", "starting_structure": "a measured one from the Crystallography Open Database"}, "values": {"electron_mass_mₑ": 13, "electron_masses_by_direction_mₑ": {"at 2° from a": 5.1, "at 2° from the normal to the ac plane": 25, "at 6° from the normal to the ab plane": "over 50"}, "electron_density_of_states_mass_mₑ": 8.2, "effective_density_of_conduction_states_at_300_K_per_cm3": 5.9e+20, "conduction_bottom_at": "zone-boundary point k = (0.5, 0, 0.5)", "distance_to_the_next_conduction_band_eV": 2.49, "hole_mass_mₑ": 16, "hole_masses_by_direction_mₑ": {"at 3° from [110]": 6.9, "at 4° from the normal to the ab plane": 23, "at 30° from [1−10]": "over 50"}, "hole_density_of_states_mass_mₑ": 12, "effective_density_of_valence_states_at_300_K_per_cm3": 1.1e+21, "valence_top_at": "zone-boundary point k = (0, 0.5, 0)", "distance_to_the_next_valence_band_eV": 0.0}, "ground_state": {"method": "r²SCAN+rVV10", "program": "dft", "energy_above_hull_meV_per_atom": 113, "magnetic_order": "none"}, "notes_on_the_results": {"notes": ["Electrons, whose edge lies at the zone-boundary point k = (0.5, 0, 0.5): 5.13 mₑ at 2° from a, 25.0 at 2° from the normal to the ac plane and 200 at 6° from the normal to the ab plane, with a harmonic mean of 12.5. Their density-of-states mass, with all bands and valleys, is 8.23 mₑ. At the edge's own wavevector, the next band lies 2.58 eV higher. Among the states within 0.1 eV of the edge, that vertical distance falls to about 2.49 eV.", "Holes, whose edge lies at the zone-boundary point k = (0, 0.5, 0): 6.94 mₑ at 3° from [110], 23.0 at 4° from the normal to the ab plane and 200 at 30° from [1−10], with a harmonic mean of 15.6. Their density-of-states mass, with all bands and valleys, is 12.5 mₑ. At the edge's own wavevector, the next band lies 0.13 eV lower. Among the states within 0.1 eV of the edge, that vertical distance falls to zero.", "HSE06 puts the valence top at Γ, so the holes' masses may differ from these.", "The remaining notes are on the crystal's structure and ground state.", "Its volume ends 9% smaller than in the measured structure from which it began. The calculation leaves out thermal and zero-point expansion.", "In our tests on crystals of molecules, so narrow a gap in r²SCAN+rVV10 was typically 25 to 40% narrower than HSE06's, which may itself be too narrow."], "on_the_method": {"known_error": "We have no test on crystals of molecules or on bands as narrow as its electrons' and holes', whose masses depend strongly on the functional, and whose real carriers often hop as small polarons."}}, "run_times": {"this_property": ["r²SCAN+rVV10 single point with band energies, 5 runs (70 atoms, 20 k-points): from 16 s (bands at 52 k-points) to 55 s (bands at 320 k-points) on 16 vCPUs, summing to 3.0 min.", "BoltzTraP2, band interpolation and Boltzmann transport (70 atoms, 4 bands, 332 irreducible k-points): 3 s on 4 vCPUs (AMD EPYC).", "Together these used 48 vCPU-minutes."]}}